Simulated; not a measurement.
{"formula": "Cu3NbS4", "space_group": "P-43m", "property": "relaxed structure and ground state", "method": {"name": "PBE+D3", "program": "dft", "in_general": "The crystal is relaxed with density functional theory in a plane-wave PAW code, using PBE+D3, with spin. That is PBE, a GGA functional, with the D3(BJ) correction for dispersion forces. DFT starts from a learned potential's guess (PET-MAD or PET-OMat) where that lies near the starting structure, and from the starting structure too where the guess goes far. A few collinear magnetic orders are tried wherever a moment survives, and the relaxation keeps the starting symmetry unless such an order lowers it. All this is at 0 K, for perfectly ordered crystals, without zero-point energy, spin–orbit coupling or a Hubbard U."}, "structure": {"cell": {"a": 5.414}, "sites": [["Cu", "3c", 0, 0.5, 0.5], ["Nb", "1b", 0.5, 0.5, 0.5], ["S", "4e", 0.2524, 0.2524, 0.2524]], "relaxed_in": "PBE+D3", "starting_structure": "a measured one from the Crystallography Open Database", "before_relaxation": {"space_group": "P-43m", "cell": {"a": 5.5}, "sites": [["Cu", "3c", 0, 0.5, 0.5], ["Nb", "1b", 0.5, 0.5, 0.5], ["S", "4e", 0.2574, 0.2574, 0.2574]]}}, "values": {"volume_Å3_per_atom": 19.84, "density_g_per_cm3": 4.31, "formation_energy_eV_per_atom": -0.543, "band_gap_eV": 1.65, "least_direct_gap_eV": 2.06, "magnetic_order": "none"}, "measured": ["Measured at 294 K: a = 5.500 Å (Kars et al., Acta Crystallographica E, 2005; COD 2206580). The relaxed volume is 4.6% smaller. In the measured cell, the relaxed fractional coordinates put every atom within 0.05 Å of its measured place."], "notes_on_the_results": {"notes": ["Relaxed Cu₃NbS₄: space group P-43m, 8 atoms in the primitive cell, 19.84 Å³ per atom, 4.31 g/cm³", "Neighbours: Cu has 4 S at 2.34 Å and 2 Nb at 2.71 Å [CuS₄ tetrahedron]. Nb has 4 S at 2.32 Å and 6 Cu at 2.71 Å [NbS₄ tetrahedron]. S has 1 Nb at 2.32 Å and 3 Cu at 2.34 Å. The shortest Cu–Cu distance is 3.83 Å.", "Formation energy: −0.543 eV per atom, from fcc Cu (space group Fm-3m), bcc Nb (space group Im-3m) and orthorhombic S₈ (space group Fddd).", "Magnetism: no moments survive from a start with parallel spins.", "Band gap (PBE+D3): 1.65 eV, indirect, from R to X. The least direct gap is 2.06 eV, at X."]}, "run_times": {"this_calculation": ["PBE+D3 single point, 2 runs (8 atoms): 5 s (256 k-points) and 10 s (54 k-points, spin-polarised) on 4 vCPUs (AMD EPYC).", "PBE+D3 relaxation (8 atoms, 54 k-points, 5 steps): 6 s on 4 vCPUs (AMD EPYC).", "PBE+D3 single point with band energies, 3 runs (8 atoms, 54 k-points): from 5 s (bands at 21 k-points) to 6 s (bands at 36 k-points) on 4 vCPUs (AMD EPYC), summing to 16 s.", "s-dftd3, D3 dispersion energies at several volumes (8 atoms): 1 s on 4 vCPUs (Intel Xeon).", "Together these used 2.5 vCPU-minutes."]}}